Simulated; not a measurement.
{"formula": "LaYS3", "space_group": "Pnma", "property": "relaxed structure and formation energy", "method": {"name": "r²SCAN", "program": "dft", "known_error": "On compounds other than oxides and halides in our tests, it missed measured formation enthalpies by 0.06 eV per atom and volumes by 1.6% on average. Its competing phases and elements may have used any of our builds. Put on one zero, their energies agreed within 0.13 meV per atom in nine of ten, but about one magnetic run in fifty ended in another state."}, "notes": ["A learned potential took the relaxation's first steps, and DFT finished it. No distortion of lower symmetry was looked for, except any that an order of spins or orbitals brings, so the crystal may be unstable against one.", "The hull is built from a list of measured and predicted phases of these elements, in the same method. Most of those were relaxed by a learned potential and then loosely by DFT, which in a few left the potential's cell as it was.", "In our tests the cohesive energies of 22 transition metals missed by 0.4 eV per atom on average, and a compound carries its elements' errors in proportion.", "A label such as S1 counts that element's sites, in the structure's order.", "The formation energy is relative to double hcp La, hcp Y (ferromagnetic in r²SCAN, unlike the real metal; the moments lower that metal by about 40 meV per Y atom) and orthorhombic S₈.", "The gap in r²SCAN is typically 20 to 30% too narrow, by our tests."], "structure": {"cell": {"a": 7.493, "b": 4.056, "c": 15.453}, "sites": [["La", "4c", 0.1425, 0.25, 0.1999], ["Y", "4c", 0.2716, 0.25, 0.9565], ["S", "4c", 0.0127, 0.25, 0.3961], ["S", "4c", 0.1517, 0.25, 0.7851], ["S", "4c", 0.372, 0.25, 0.5599]], "relaxed_in": "r²SCAN", "before_relaxation": {"source": "a calculated one from the Alexandria database", "space_group": "Pnma", "cell": {"a": 7.486, "b": 4.06, "c": 15.465}, "sites": [["La", "4c", 0.1426, 0.25, 0.2004], ["Y", "4c", 0.2709, 0.25, 0.9563], ["S", "4c", 0.0124, 0.25, 0.3957], ["S", "4c", 0.151, 0.25, 0.7846], ["S", "4c", 0.3732, 0.25, 0.5607]]}}, "values": {"formation_energy_eV_per_atom": -2.468, "energy_above_hull_meV_per_atom": 8, "cohesive_energy_eV_per_atom": 5.85, "band_gap_eV": 1.2, "gap_is_direct": true, "least_direct_gap_eV": 1.2, "density_g_per_cm3": 4.58, "volume_Å3_per_atom": 23.48, "magnetic_order": "none", "dimensions_of_bonding": 3, "is_polar": false, "nearest_neighbours_Å": {"Y–S": 2.76, "La–S": 2.87}, "neighbours": {"La": "8 S at 2.87 to 3.18 Å", "Y": "7 S at 2.76 to 3.00 Å", "S1": "3 Y (2 at 2.76 and 1 at 2.91 Å) and 2 La at 3.15 and 3.18 Å", "S2": "1 Y at 2.80 Å and 4 La (2 at 2.87 and 2 at 3.00 Å)", "S3": "3 Y (2 at 2.80 and 1 at 3.00 Å) and 2 La at 2.97 Å"}, "shortest_distances_of_other_pairs_Å": {"La–Y": 3.88}, "lowest_mixture_of_other_formulas": [{"formula": "LaY3S6", "space_group": "P2_1/m", "share_of_atoms": 0.667, "formation_energy_eV_per_atom": -2.453, "structure_is_from": "the Materials Project"}, {"formula": "La2S3", "space_group": "Pnma", "share_of_atoms": 0.333, "formation_energy_eV_per_atom": -2.517, "structure_is_from": "the Materials Project"}], "energy_above_that_mixture_meV_per_atom": 6}, "measured": ["Measured on LaS3Y (P21/m): band gap 2.0 eV (at an unstated temperature)."], "notes_on_the_results": {"notes": ["Through its 8 S, La shares faces with 4 La and 1 Y, edges with 4 Y, and corners with 4 La and 5 Y. Through its 7 S, Y shares a face with 1 La, edges with 4 La and 6 Y, and corners with 5 La.", "The crystal lies 8 meV per atom above another structure of this formula, one from the Materials Project in space group P2_1/m. That structure has a formation energy of −2.476 eV per atom and 23.9 Å³ per atom, and is listed with 40 atoms in its primitive cell. On its own mesh of k-points, that structure's gap is 1.1 eV in r²SCAN. The Materials Project or the COD lists a sample in that space group.", "No moments survive from a start with parallel spins.", "The band gap is direct, at Γ. The valence bands are as high at a point near k = (0.42, 0, 0), to within 0.01 eV. Here k is in the reciprocal axes of the conventional cell."]}, "run_times": {"relaxation_and_ground_state": ["The learned potential PET-MAD, first guess at the structure, which DFT may not use (20 atoms): 15 s on 4 vCPUs (AMD EPYC).", "r²SCAN single point, 2 runs (20 atoms): 22 s (80 k-points) and 27 s (24 k-points, spin-polarised) on 4 vCPUs (AMD EPYC).", "r²SCAN relaxation (20 atoms, 24 k-points, 5 steps): 14 s on 16 vCPUs (AMD EPYC).", "r²SCAN single point with band energies (20 atoms, 24 k-points, bands at 44 k-points): 14 s on 16 vCPUs (AMD EPYC).", "r²SCAN single point with band energies, 2 runs (20 atoms, 24 k-points): 15 s (bands at 7 k-points) and 20 s (bands at 8 k-points) on 4 vCPUs (AMD EPYC).", "Together these used 14 vCPU-minutes."]}}